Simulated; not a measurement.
{"step": "SiCl4* → SiCl3* + Cl*", "covered_by": "Si*, 18 in the cell, or 16.1 a nm²", "face": "CoSi₂(111)", "about": "Part of a network of reactions for the thermal atomic layer deposition of CoSi2 on itself. The slab was cut from the crystal at rev-vdW-DF2's lattice (a = 5.349 Å), and is 10.7 Å thick, with its lowest 50% of atoms held and Si outermost. In rev-vdW-DF2 it had the lowest surface energy of 18 endings of 9 low-index faces that aren't polar, each in its smallest cell, at chemical potentials midway between those of the film's equilibria with its two neighbouring solids. In rev-vdW-DF2's tests of this slab with Cl, CO and an adatom, a finer k-mesh than the energies' moved an energy of adsorption by up to 0.02 eV (1.6%), a wider cell (where the site was the same) by 0.01 eV (1.2%), and more held layers by 0.09 eV (7.5%), where the percentages are of those energies' mean size.", "method": "Plane-wave PAW DFT in our DFT code. rev-vdW-DF2 made the structures and vibrations, from starts that learned potentials proposed, and r²SCAN+rVV10, optB88-vdW and RPBE are single points on those structures. optB88-vdW is close kin to rev-vdW-DF2, so their agreement shows little. RPBE has no dispersion, so it binds large fragments too weakly, to the slab and to each other. A star marks what is adsorbed. Energies are electronic, with no zero-point energy unless they say so. PET-MAD ran with D3 dispersion. The slab is Co36Si72, with its lowest 54 atoms held, in a cell of 1.12 nm² by 32.5 Å, with a dipole correction. Its k-mesh is 2×2 shifted for structures and 3×3 shifted for energies, which are extrapolated from a Gaussian smearing of 0.2 eV. Each energy had a search for lower electronic states. rev-vdW-DF2's also tested for a magnet, and the other methods have spin only where it found one. In a bond or a structure the slab's atoms are marked (s) and the layer's (l), and z is from the slab's highest atom under the layer alone. Atoms count as bonded within 1.22 times the sum of their covalent radii plus 0.1 Å, and hollows of different stacking aren't told apart. Wavenumbers are with the slab held still, so by the reduced mass the stretch of a bond to one of its atoms is too low, by up to about half where that atom is much the lighter. The layer is held still too, so the stretch of a heavy atom's bond to one of its light atoms can be several times too low. The layer serves as the surface. Its atoms stay near their places in the lowest arrangement found in which all touch the slab, and none of the slab's moves by over about 1.8 Å. Each energy is taken against that layer alone. Whatever the equation names is added to the whole layer. Whether such a layer would form, or last at a process's temperature, isn't tested here. Each reactant and product is at its lowest found, in a cell of its own with the whole layer. But SiCl4* was sought by landing the free molecule, so a lower form may lie behind a barrier. A path may pass through such a form, and the values still count from the given one.", "the_layer_alone_in_rev-vdW-DF2": {"copies_by_their_bonds": {"Si to 1 Si": 9, "Si to 1 Co and 3 Si": 9}, "contacts_of_bonding_length_between_copies": {"Si–Si": 27}}, "search": "The learned potential PET-MAD began 18 scans and 40 guesses with the bonds half made, and refined the lowest. DFT tried 1 of its lowest paths, and a lower one may exist. Moves between sites are taken to be faster than the step.", "known_errors": ["Against 15 barriers of small molecules on Ru, Rh, Ir and NiAl, derived from measurements (three are those of functionals that match molecular beams, one of them RPBE), the mean absolute error was 0.41 eV (46% of the mean size) in rev-vdW-DF2, 0.50 (55%) in r²SCAN+rVV10, 0.35 (39%) in optB88-vdW and 0.16 (18%) in RPBE. On average rev-vdW-DF2 put the 7 from the gas 0.56 eV (77%) too low, the 5 splittings on the surface 0.29 eV (31%) too low and the 3 recombinations 0.28 eV (22%) too high. In rev-vdW-DF2, 29 differences between them of over 0.2 eV (0.87 on average) were 58% off, and 86% had the right sign. So rev-vdW-DF2 missed our pass mark (0.2 eV and 25%, with differences under 50% off and 85% right in sign). RPBE met it. Trends between faces are barely tested. No measured case had a halogen, a precursor or a large ligand, or was on Mo or a silicide.", "That check is of clean faces. Among spectators only two values were checked, water's binding among O on Ru and CO's barrier to burning among O on Rh (with 0.44 of a layer, against the measured 0.5), and the mean absolute error was 0.18 eV (20% of the mean size) in rev-vdW-DF2, 0.33 (37%) in r²SCAN+rVV10, 0.18 (21%) in optB88-vdW and 0.27 (30%) in RPBE. These are too few for a pass.", "A lower arrangement may exist. A fragment that is no step's reactant has seldom had such a start.", "Of 161 random states and tops on covered faces, a search twice as long from another seed found one lower by over 0.1 eV for 29 (18%), by 1.12 eV at most, and only a higher one for 25. It found one for 1 of the 2 that had none.", "In 14 random cases with no spin in the narrower cells, VASP's r²SCAN+rVV10 gave the saddles' heights over their two ends within 0.008 eV of this program's on average (1.0% of their mean size), and 0.04 eV at worst."], "outcome": "The top is a saddle that was converged on DFT's forces, with a negative curvature along its mode. DFT relaxations from its two sides gave the structures before and after it. Those could stop at 0.05 eV/Å, so either may be a shelf and no true minimum.", "top_above_the_reactants_eV": {"covered": {"rev-vdW-DF2": 0.74, "r²SCAN+rVV10": 0.91, "optB88-vdW": 0.76, "RPBE": 1.21, "range": "0.47 eV, 52% of their mean size (0.17 eV without RPBE)"}, "clean": {"rev-vdW-DF2": 1.06, "r²SCAN+rVV10": 1.06, "optB88-vdW": 1.14, "RPBE": 1.4}}, "top_above_the_free_molecule_eV": {"covered": {"rev-vdW-DF2": 0.37, "r²SCAN+rVV10": 0.53, "optB88-vdW": 0.28, "RPBE": 1.43, "range": "1.15 eV, 176% of their mean size (0.25 eV without RPBE)", "signs": "agree"}, "clean": {"rev-vdW-DF2": 0.66, "r²SCAN+rVV10": 0.64, "optB88-vdW": 0.63, "RPBE": 1.62}}, "rise_of_the_top_from_the_clean_face_eV": {"rev-vdW-DF2": -0.29, "r²SCAN+rVV10": -0.12, "optB88-vdW": -0.34, "RPBE": -0.2, "range": "0.22 eV, 93% of their mean size (0.22 eV without RPBE)", "signs": "agree"}, "rates": {"about": "By transition-state theory, at kT/h over the highest in free energy of the top and the two sides, with no tunnelling, diffusion or count of equivalent paths. Where two fragments meet, a constant is per site, and is to be multiplied by both coverages. The adsorbate's atoms vibrate harmonically on a rigid slab, with imaginary modes and those under 50 cm⁻¹ raised to that, which understates the entropy of what is loosely bound. They leave out the layer's own vibrations and the entropy of its arrangements. The products apart have no energy here, so no rise to them is counted.", "°C": [200, 300, 400], "forward": {"rev-vdW-DF2_zero_point_change_to_the_top_eV": -0.03, "rev-vdW-DF2_prefactor_over_the_top_at_300_°C_per_s": "1.3e+12", "log10_rate_constant_per_s": {"rev-vdW-DF2": [4.5, 5.9, 6.8], "r²SCAN+rVV10": [2.7, 4.4, 5.6], "optB88-vdW": [4.3, 5.7, 6.7], "RPBE": [-0.5, 1.8, 3.3], "range": [5.0, 4.1, 3.5], "range_without_RPBE": [1.8, 1.5, 1.2]}}, "from_the_gas": {"about": "Of an ideal gas that is trapped at every collision, and then either leaves or takes this step, on 15 sites a nm².", "collisions_per_site_and_s_at_10_Pa": [6200.0, 5600.0, 5200.0], "log10_chance_per_collision": {"rev-vdW-DF2": [-7.8, -6.9, -6.3], "r²SCAN+rVV10": [-9.5, -8.3, -7.5], "optB88-vdW": [-6.9, -6.2, -5.7], "RPBE": [-19.1, -16.2, -14.2], "range": [12.2, 10.0, 8.5], "range_without_RPBE": [2.6, 2.1, 1.8]}}}, "in_rev-vdW-DF2": {"apart": {"SiCl4*": "no bond to the slab", "Cl*": "Cl to 1 Si"}, "along_the_path": {"before": {"eV_against_the_top_on_the_structures_mesh": -0.71, "parting_Si2–Cl5_Å": 2.04, "bonded": "no bond to the slab"}, "top": {"eV_against_the_top_on_the_structures_mesh": 0.0, "parting_Si2–Cl5_Å": 2.23, "bonded": "Si to 1 Si"}, "after": {"eV_against_the_top_on_the_structures_mesh": -1.65, "parting_Si2–Cl5_Å": 4.12, "bonded": "Si to 1 Si; Cl to 1 Si"}}, "at_the_top": {"bonds_to_the_slab_Å": {"Si2–Si(l)": [2.51]}, "own_bonds_Å": {"Cl1–Si2": 2.2, "Si2–Cl3": 2.1, "Si2–Cl4": 2.09, "Si2–Cl5": 2.23}, "bader_charge_e": -0.48, "bader_charges_e": {"Cl1": -0.69, "Si2": 2.31, "Cl3": -0.7, "Cl4": -0.72, "Cl5": -0.68}, "work_function_eV": {"the_layer_alone": 5.13, "with_it": 5.94}, "wavenumbers_cm-1": "48i 29 31 36 79 82 124 143 184 199 231 268 364 461 502", "structure_Å": "Cl1 0.00 0.00 4.98; Si2 -1.65 1.45 5.19; Cl3 -1.08 1.87 7.17; Cl4 -3.40 0.34 5.42; Cl5 -2.29 3.57 4.93; Si(l) -1.64 1.39 2.69"}}, "notes": ["SiCl4* is taken as it lands from the gas, with no full bond from its Si to the slab. A form with one may be much lower, and may be the one in which it lands on another face.", "The two faces' tops are bound in unlike ways, so their difference includes a change of path.", "In RPBE the reactant lies above the free molecule at this structure, so barriers and rates from that state mean little there."], "run_times": ["a search for a fragment's layers with the learned potential PET-MAD (134 atoms): 4,875 s on 16 vCPUs (AMD EPYC).", "anneals by molecular dynamics, and relaxations with a learned potential, and not DFT (126 atoms): 145 s on one shared H100.", "relaxations with a learned potential, and not DFT (126 atoms): 2 s on one shared H100.", "rev-vdW-DF2 relaxation of a slab in our DFT code, 2 runs (126 atoms): 55 to 87 s each on 16 vCPUs (AMD EPYC).", "rev-vdW-DF2 single point on a slab in our DFT code, with a search for lower electronic states, 4 runs (126 to 131 atoms): 41 to 767 s each on 16 vCPUs (AMD EPYC, Intel Xeon).", "a search for a fragment's poses with the learned potential PET-MAD (131 atoms): 778 s on 16 vCPUs (AMD EPYC).", "a search for a step's saddles with the learned potential PET-MAD (131 atoms): 2,572 s on 16 vCPUs (Intel Xeon).", "rev-vdW-DF2 search for a saddle and its ends in our DFT code, with the learned potential PET-MAD choosing the steps (131 atoms): 802 s on 16 vCPUs (AMD EPYC).", "r²SCAN+rVV10 single point on a slab in our DFT code, with a search for lower electronic states, 2 runs (126 to 131 atoms): 258 to 313 s each on 16 vCPUs (AMD EPYC, Intel Xeon).", "optB88-vdW single point on a slab in our DFT code, with a search for lower electronic states, 2 runs (126 to 131 atoms): 69 to 83 s each on 16 vCPUs (AMD EPYC).", "RPBE single point on a slab in our DFT code, with a search for lower electronic states, 2 runs (126 to 131 atoms): 56 to 68 s each on 16 vCPUs (AMD EPYC).", "rev-vdW-DF2 force constants of an adsorbate by finite differences in our DFT code (131 atoms): 463 s on 16 vCPUs (AMD EPYC)."]}